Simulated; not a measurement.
{"formula": "CdSiO3", "space_group": "P2_1/c", "property": "relaxed structure and ground state", "method": {"name": "PBE0", "program": "dft", "in_general": "The crystal is relaxed with density functional theory in a plane-wave PAW code, using PBE0, a hybrid functional with a quarter of exact exchange, with spin. DFT starts from a learned potential's guess (PET-MAD or PET-OMat) where that lies near the starting structure, and from the starting structure too where the guess goes far. A few collinear magnetic orders are tried wherever a moment survives, and the relaxation keeps the starting symmetry unless such an order lowers it. All this is at 0 K, for perfectly ordered crystals, without zero-point energy, spin–orbit coupling, a Hubbard U or long-range dispersion forces. Here r²SCAN relaxes each crystal first and searches its magnetic orders. PBE0 then relaxes it again on a coarser k-mesh, and its energy is corrected to the usual mesh by the change that r²SCAN shows between the two. In HSE06, where we tested it, that leaves an error of about 2 meV per atom in an insulator, and up to 20 in a metal. Where both functionals give a crystal no moments and a gap of over 0.15 eV, and r²SCAN shows that the coarser mesh displaces its structure, that is corrected in the same way."}, "values": {"volume_Å3_per_atom": 12.8, "density_g_per_cm3": 4.89, "formation_energy_eV_per_atom": -2.239, "band_gap_eV": 5.16, "least_direct_gap_eV": 5.21, "magnetic_order": "none"}, "structure": {"cell": {"a": 6.987, "b": 7.284, "c": 15.148, "beta": 95.08}, "sites": [["Cd", "4e", 0.013, 0.1228, 0.2482], ["Cd", "4e", 0.2477, 0.6259, 0.5976], ["Cd", "4e", 0.2541, 0.1194, 0.6023], ["Si", "4e", 0.2379, 0.1637, 0.9099], ["Si", "4e", 0.239, 0.5907, 0.9105], ["Si", "4e", 0.4525, 0.6215, 0.3028], ["O", "4e", 0.0421, 0.1253, 0.8463], ["O", "4e", 0.0415, 0.6313, 0.8493], ["O", "4e", 0.2245, 0.123, 0.0125], ["O", "4e", 0.233, 0.629, 0.0145], ["O", "4e", 0.2961, 0.1224, 0.3993], ["O", "4e", 0.3036, 0.621, 0.2156], ["O", "4e", 0.3188, 0.1231, 0.2026], ["O", "4e", 0.4142, 0.6999, 0.8672], ["O", "4e", 0.4153, 0.0564, 0.8672]], "relaxed_in": "PBE0", "starting_structure": "a measured one from the Crystallography Open Database", "before_relaxation": {"space_group": "P2_1/c", "cell": {"a": 6.946, "b": 7.256, "c": 15.07, "beta": 94.79}, "sites": [["Cd", "4e", 0.0123, 0.1239, 0.2485], ["Cd", "4e", 0.2496, 0.6279, 0.5987], ["Cd", "4e", 0.2537, 0.1199, 0.6015], ["Si", "4e", 0.2385, 0.1612, 0.9101], ["Si", "4e", 0.2394, 0.5902, 0.9106], ["Si", "4e", 0.4539, 0.6233, 0.3014], ["O", "4e", 0.0431, 0.1232, 0.8463], ["O", "4e", 0.0428, 0.6305, 0.8491], ["O", "4e", 0.2259, 0.1201, 0.0132], ["O", "4e", 0.2314, 0.6289, 0.0148], ["O", "4e", 0.2977, 0.1239, 0.4004], ["O", "4e", 0.3046, 0.6241, 0.2141], ["O", "4e", 0.3173, 0.1255, 0.2045], ["O", "4e", 0.4158, 0.6982, 0.8667], ["O", "4e", 0.4167, 0.0551, 0.8659]]}}, "measured": ["Measured at an unlisted temperature: a = 6.946 Å, b = 7.256 Å, c = 15.070 Å and β = 94.79° (Weil, Acta Crystallographica E, 2005; COD 2206022). The relaxed volume is 1.5% larger. In the measured cell, the relaxed fractional coordinates put every atom within 0.04 Å of its measured place."], "notes_on_the_results": {"notes": ["Relaxed CdSiO₃: space group P2_1/c, 60 atoms in the primitive cell, 12.80 Å³ per atom, 4.89 g/cm³", "Neighbours: Cd1 has 7 O (6 at 2.30 to 2.40 and 1 at 2.89 Å). Cd2 and Cd3 have 6 O at 2.18 to 2.57 Å [CdO₆ octahedron, uneven bonds, angles 64 to 110°]. Si1, Si2 and Si3 have 4 O at 1.59 to 1.66 Å [SiO₄ tetrahedron, angles 102 to 122°]. O1, O2, O6 and O7 have 1 Si at 1.61 to 1.63 Å and 3 Cd at 2.25 to 2.57 Å. O3 and O4 have 1 Si at 1.59 to 1.60 Å and 2 Cd at 2.18 to 2.32 Å. O5 has 2 Si at 1.62 Å (148° apart) and 1 Cd at 2.89 Å. O8 and O9 have 2 Si at 1.64 to 1.66 Å (140 to 141° apart) and 1 Cd at 2.40 to 2.42 Å. The shortest Cd–Si distance is 3.05 Å, Si–Si 3.10 Å and Cd–Cd 3.44 Å.", "Formation energy: −2.239 eV per atom, from hcp Cd (space group P6_3/mmc), Si (space group Fd-3m) and O₂ molecules.", "Magnetism: no moments.", "r²SCAN had relaxed the crystal to 12.72 Å³ per atom.", "Band gap (PBE0): 5.16 eV, indirect, from a point near k = (0.48, 0, 0.33) to Γ. The least direct gap is 5.21 eV, at Γ. On this structure r²SCAN's gap is 3.31 eV, and its least direct gap is 3.36 eV. Here k is in the reciprocal axes of the conventional cell."]}, "run_times": {"this_calculation": ["The learned potential PET-MAD, first guess at the structure, which DFT may not use (60 atoms): 13 s on 4 vCPUs (Intel Xeon).", "r²SCAN single point, 3 runs (60 atoms): from 17 s (9 k-points) to 86 s (60 k-points) on 4 vCPUs, summing to 3.1 min.", "r²SCAN single point (60 atoms, 60 k-points): 24 s on 16 vCPUs (AMD EPYC).", "r²SCAN relaxation (60 atoms, 18 k-points, 5 steps): 58 s on 4 vCPUs (AMD EPYC).", "PBE0 relaxation (60 atoms, 9 k-points, 6 steps): 3.0 min on 32 vCPUs (Intel Xeon).", "r²SCAN single point with band energies, 3 runs (60 atoms, 18 k-points): from 23 s (bands at 11 k-points) to 69 s (bands at 16 k-points) on 16 vCPUs, summing to 2.2 min.", "PBE0 single point with band energies (60 atoms, 8 k-points, bands at 1 k-point): 34 s on 32 vCPUs (AMD EPYC).", "Together these used 2.9 vCPU-hours."]}}